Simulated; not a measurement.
{"formula": "FePd3", "space_group": "Pm-3m", "property": "relaxed structure and ground state", "method": {"name": "OFR2", "program": "VASP 6.6.1", "in_general": "The crystal is relaxed with density functional theory in VASP, a plane-wave PAW code, using OFR2, a meta-GGA functional that takes the density's Laplacian in place of the orbitals' kinetic energy, with spin. DFT starts from a learned potential's guess (PET-MAD or PET-OMat) where that lies near the starting structure, and from the starting structure too where the guess goes far. A few collinear magnetic orders are tried wherever a moment survives, and the relaxation keeps the starting symmetry unless such an order lowers it. All this is at 0 K, for perfectly ordered crystals, without zero-point energy, spin–orbit coupling, a Hubbard U or long-range dispersion forces. VASP gives the energies, forces and stresses, and our own optimiser moves the atoms and the cell, with the stress corrected for the finite cutoff. In our tests 14 of 17 magnets with up to four atoms gave a result, for 4 to 38 core-hours each, and most larger ones hadn't after three hours on 16 CPUs. Its stress missed its energy's slope by enough to move the volumes of elemental H, Mn and Fe by 4 to 5%, and its forces on Zr were noisy by up to 0.08 eV/Å. Two elements that it doesn't take here converged in it to energies that seem too low by over 0.1 eV per atom, and a compound could do the same.", "caveats": ["In our tests this functional took one or more elements, which it isn't run on, to energies that seem too low by over 0.1 eV per atom. A compound could do the same."]}, "values": {"volume_Å3_per_atom": 14.11, "density_g_per_cm3": 11.04, "formation_energy_eV_per_atom": -0.099, "band_gap_eV": 0.0, "magnetic_order": "ferromagnetic", "net_spin_moment_μB_per_formula_unit": 4.34, "largest_atomic_spin_moment_μB": 3.38}, "structure": {"cell": {"a": 3.836}, "sites": [["Fe", "1a", 0, 0, 0], ["Pd", "3c", 0, 0.5, 0.5]], "relaxed_in": "OFR2", "starting_structure": "a calculated one from the Materials Project", "before_relaxation": {"space_group": "Pm-3m", "cell": {"a": 3.865}, "sites": [["Fe", "1a", 0, 0, 0], ["Pd", "3c", 0, 0.5, 0.5]]}}, "notes_on_the_results": {"notes": ["Relaxed FePd₃: space group Pm-3m, 4 atoms in the primitive cell, 14.11 Å³ per atom, 11.04 g/cm³", "Neighbours: Fe has 12 Pd at 2.71 Å [cuboctahedron]. Pd has 4 Fe at 2.71 Å and 8 Pd at 2.71 Å [cuboctahedron]. The shortest Fe–Fe distance is 3.84 Å.", "Formation energy: −0.099 eV per atom, from ferromagnetic bcc Fe (space group Im-3m) and fcc Pd (space group Fm-3m, ferromagnetic in OFR2, unlike the real metal).", "Magnetism: ferromagnetic, with a net moment of 4.34 μB per formula unit (μ₀M = 0.896 T). The moments within atomic spheres, whose radii are about 0.4 of each atom's shortest bond and so grow with it, are Fe 3.38, Pd 0.36 μB.", "This is the lowest state found from seven collinear starts. On the structure relaxed from parallel spins, rougher runs with fewer k-points give the states these energies in meV per Fe, by the share of Fe–Fe pairs that are opposed: parallel, 0; 1/3 at 3.84 Å, +29; 1/6 at 3.84 Å, +64; 2/3 at 3.84 Å, +78; all at 3.84 Å, +131. With each relaxed and with the full k-points, the best other state lies 55 meV per Fe higher. The list leaves out the state without moments, which lies at +1600.", "Band gap (OFR2): none, so it is a metal. The density of states at the Fermi level, averaged over about 0.1 eV, is 0.64 per eV per atom. Its spin polarisation is 46%, in favour of the minority spin."]}, "run_times": {"this_calculation": ["VASP, OFR2 single point, 9 runs (light settings): from 53 s (4 atoms, 5×5×5 k-mesh, spin-polarised) to 7.9 min (8 atoms, 250 k-points, spin-polarised) on 4 vCPUs, summing to 31 min.", "VASP, OFR2 single point, 4 runs (spin-polarised): from 9.1 min (16 atoms, 128 k-points, light settings) to 36 min (8 atoms, 400 k-points) on 16 vCPUs (AMD EPYC), summing to 78 min.", "The learned potential PET-OMat, finite-difference Hessian to precondition DFT's relaxation, 3 runs: from 7 s (4 atoms) to 8 s (8 atoms) on 4 vCPUs (Intel Xeon), summing to 23 s.", "VASP, OFR2 relaxation, 4 runs (spin-polarised): from 6.3 min (4 atoms, 500 k-points, 3 steps) to 45 min (8 atoms, 192 k-points, 4 steps) on 16 vCPUs, summing to 93 min.", "VASP, OFR2 single point with band energies (4 atoms, 2,048 k-points, bands at 85 k-points, spin-polarised): 3.3 min on 16 vCPUs (AMD EPYC).", "Together these used 48 vCPU-hours."]}}